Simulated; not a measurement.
{"film": "Mo", "face": "Mo(110)", "precursor": "Mo(PF3)6", "co_reactants": ["O3"], "about": "A calculated cycle of thermal atomic layer deposition (ALD), in growth on one face of the film itself, so it says nothing of nucleation on another material. Its values are calculated, and use a measurement only where they say so. The precursor and the process may never have been tried, and volatility wasn't calculated. * marks an adsorbed species, (g) a gas and (s) a solid. Formulas show which atoms are joined, and no multiple bonds.", "caveat": "In rev-vdW-DF2's tests of this slab with Cl, CO and an adatom, a finer k-mesh than the energies' moved an energy of adsorption by up to 0.03 eV (1.5%), a wider cell (where the site was the same) by 0.02 eV (0.8%), and more held layers by 0.02 eV (0.9%), where the percentages are of those energies' mean size.", "series": ["Thermal ALD on Mo(110) with O3, in which the metal's precursor changes", "Thermal ALD on Mo(110) from Mo(PF3)6, in which the co-reactant changes", "Thermal ALD from Mo(PF3)6 and O3, in which the film or its face changes"], "conditions": "Mo(PF3)6 at 10 Pa for 2 s, then O3 at 100 Pa for 10 s, each followed by 5 s in vacuum.", "method": {"slab": "The slab was cut from the crystal at rev-vdW-DF2's lattice (a = 3.149 Å), and is 6.7 Å thick, with its lowest 50% of atoms held.", "dft": "Plane-wave PAW DFT in our DFT code. Each adsorbed fragment and each step was calculated alone on a slab about 11 to 14 Å wide. Learned potentials proposed poses and paths, and rev-vdW-DF2 gave the structures and the adsorbates' harmonic vibrations. r²SCAN+rVV10, optB88-vdW and RPBE are single points on those. optB88-vdW is close kin to rev-vdW-DF2, so their agreement shows little. RPBE has no dispersion, and can leave a molecule unbound on those structures, which acts as a false barrier to its landing, so its kinetics means little for bulky precursors.", "network": "The steps were listed by rule: the loss of each ligand, the scissions of small fragments, chosen transfers of H and of ligands, and the ways to volatile products. A step outside that list may be faster. A metal complex or silane that any of our cycles doses is taken only in the pose in which it lands, even where a step makes it on the face. Some have a form that is lower by 0.2 to about 2 eV, so such a step can be far too slow.", "rates": "Harmonic transition-state theory, on the adsorbates' own modes less a saddle's lowest, with those under 50 cm⁻¹ raised to that, and ideal gases with their full entropy. There's no tunnelling, and equivalent paths count once. Diffusion and a molecule's landing in its adsorbed state are assumed to have no barrier. An atom joins or leaves a solid, with no barrier, as a bare adatom. On a flat face a lone one usually lies well above the solid, so the last ligand may leave more easily at a real step or island. A metal atom can also do so with one of the face's O, as at a kink, and in a further run with one halogen. Either can give etching, which may or may not be real. Where DFT's layers of a compound film's own elements, or of Al or Zn, gather into islands, atoms also pass straight between those and the solids, which can speed etching as well as growth, though a step's values are a lone adatom's. Other atoms first have to leave theirs.", "simulation": "Our own mean-field rate equations, with 15 sites a nm² and nothing fitted to measurements, ran from the clean face for up to 100 cycles. Residues can go on building up for thousands, so even a growth that isn't marked as still changing may later fall, or stop. By-products never return, one with a metal, Si or B but no C or H leaves no faster than its vapour pressure in that functional allows (where it isn't also a reactant, and the calculated solids and 100 Pa of O2 can make it up; RPBE's is often many powers of ten above the others', and can give false etching), and the face keeps its structure. In a cycle, residues stay on top and block the face, and a solid that their chemical potentials favour is only noted. The precursor was also run by itself, on the steps that all its cycles on this face share, and once more with its metal's carbides, nitrides, oxides and phosphides free to grow and one atomic layer of the film within reach. Any carbon of its own can also become graphite, with no barrier, in a third such run, and in no other. In those three its own O, and its N except on a nitride, are crowded as its other fragments are. No other solid has a surface of its own, so the model can miss the growth of an oxide that ends a real window. The cycles ended sooner only where they repeated exactly, or were very slow to integrate. Any others are marked as still changing if their deposit varied by over 5% plus 0.005 atoms a nm² in the last 30, unless they swing. A swing's mean can depend on the time steps. Bare foreign adatoms that are under 1e-20 a site name no solid, unless the face also holds islands of them, or bare carbon chains.", "crowding": "A fragment's binding weakens as in DFT's layers of it, or of one with the same two or more atoms other than H, and steeply beyond the densest, which a small cell can make too sharp for a large ligand. Any other, and NH3, is raised by the layer's spreading pressure times its van der Waals footprint, and if it's volatile by at most its binding. Any attraction in DFT's layers is left out, unless single atoms gather into islands. A gas with a calculated vapour pressure counts as volatile above 1e-4 Pa, a sharp switch that can itself start or stop the growth. Only this cycle's own layers lend their curves, so another cycle on this face may crowd the same fragment differently. A molecule that may lie on top of the layer takes almost no room, so one that evaporates slowly can pile up past a layer. A metal complex's saddle is raised as its reactants are, and any other by the mean of its two sides. There are no hydrogen bonds between unlike species, so NH3 and H2O are hindered too much. In 5678 of our rev-vdW-DF2 calculations of a fragment or a saddle in a layer of another, made after this rule was chosen, the mean rise was 0.52 eV, and 0.80 eV by this rule, whose mean error was 0.50 eV (77% of the rises' mean size). 40% of those layers were of O, CO, Cl or F, and 75% on pure metals. A full layer can jam, since a step's products need their whole size in it, which can give a false lack of growth. Growth can be very sensitive to those sizes: making one residue 7% smaller cut one cycle's a hundredfold, and giving fragments that differ only in H their own sizes, in place of one, moved some onsets by over 200 K, in several functionals alike. The model also assumes that H crowds only H, that bare metal atoms crowd only each other, that a co-reactant's own O, N, halogen, Si, B, Al or Zn species crowd only each other (but for O beside a halide or oxide precursor), and that all the rest crowd each other. In DFT's layers those groups do crowd each other. The assumption stands in for a real layer's defects and for reactions on top of it, so the groups' amounts can add up to more than a real face holds. One further run has a single group."}, "checks_against_measurements": ["This model missed our pass mark against published processes (70% of each outcome right, and temperatures within 50 K, better than guessing their median and 75% in order). So did an earlier version, whose cases guided its changes. It ran at its own doses, on flat faces, and is fitted to no case, but wasn't built blind to any. Growth counted, self-limited or not, at any temperature that the paper tried, unless one foreign solid stayed favoured. The figures are rev-vdW-DF2's. Its new cases are too few for a pass. Of 6 processes that grew the metal, it grew it in 3, but all of those are just old cases with one more dose. In 6 that grew an oxide or a nitride, it grew no metal, but nothing else either. For 7 precursors, its temperatures of decomposition were a mean 219 K from the published ones (42% of the absolute temperature; +162 K with its sign), or 120 K (23%; +40 K) if their carbon can become graphite, against 85 K for guessing their median. Many of the published ones are only upper bounds, and one is disputed. On the old cases, which are no test of the changes, it grew the metal in 19 of the 24 that did (RPBE in 4, and rev-vdW-DF2 in 2 if every adsorbate crowds every other), and wrongly in 3 of the 11 that didn't. It was off by 78 K (16%; +58 K) in 18 lowest reported temperatures of growth, against 47 K for guessing, and by 267 K (50%; +255 K) in 8 of decomposition, or 126 K (24%; +37 K) with graphite, against 86 K. Temperatures outside 50 to 650 °C count as those ends, and without graphite 9 of the 15 precursors didn't decompose below 650 °C. Most of the processes that grew the metal burn the ligands of Ru, Rh or Ir, and none confirms the model's growth from a chloride, or of a silicide or an aluminide.", "The model also missed our pass mark on published processes for Co, Cu, Ni, Pt, W and four nitrides, with no silicide or aluminide among them. They were listed beforehand, but the model was then changed after runs on closely related cycles, and a few weren't calculated. In rev-vdW-DF2 it grew the metal in 13 of 15 that did (7 if every adsorbate crowds every other, and 4 in RPBE), though two of those were only a Cu precursor's own decomposition. The count stayed at 13 until more of nitrogen's steps were added, which made it 14, but that came after these results had been seen, so the gain is no test. It grew the metal in just 2 of 12 more that had been set aside as poorer tests. It grew a conducting nitride in 2 of 10 that did, and only from 450 °C. Of 28 that gave an oxide, another nitride or nothing, it wrongly grew the conductor in 11 (4 with that crowding), and nothing in 14. With O₂ or O₃ as the only co-reactant, all 12 processes of Co, Cu, Ni and W really gave oxides, but it gave the metal in 7. It was off by a mean 122 K (23% of the absolute temperature; +89 K with its sign) in 11 lowest reported temperatures of growth, most of all on the nitrides, against 79 K for guessing their median. In 11 temperatures of decomposition, many only bounds and none on Cu or Ni, it was off by 264 K (51%; +264 K), or 135 K (26%; +84 K) with graphite, against 66 K. Those figures count as 650 °C the 2 that didn't grow below that, and the 7 that didn't decompose (1 with graphite).", "Against the tabulated enthalpies of 26 whole reactions of 12 precursors (halides, carbonyls and RuO₄), for each molecule of precursor, the mean absolute error was 1.57 eV (47% of the mean size) in rev-vdW-DF2, 1.59 (47%) in r²SCAN+rVV10, 1.94 (57%) in optB88-vdW and 1.76 (52%) in RPBE. Every one was too far uphill in every method, so the methods' spread doesn't show this error. VASP repeated three of them in all but RPBE, and was a further 0.05 to 0.36 eV uphill (2% to 13% of the error). In rev-vdW-DF2, 93 differences between them of over 0.3 eV (5.1 on average) were 15% off, and 95% had the right sign. So rev-vdW-DF2 missed our pass mark (0.5 eV and 15%). For 3 that burn two precursors' ligands, the mean absolute error was 5.53 eV (8.9% of the mean size) in rev-vdW-DF2, 4.46 (7.1%) in r²SCAN+rVV10, 5.67 (9.1%) in optB88-vdW and 4.88 (7.8%) in RPBE. So rev-vdW-DF2 missed our pass mark (the same).", "Against 15 barriers of small molecules on Ru, Rh, Ir and NiAl, derived from measurements (three are those of functionals that match molecular beams, one of them RPBE), the mean absolute error was 0.41 eV (46% of the mean size) in rev-vdW-DF2, 0.50 (55%) in r²SCAN+rVV10, 0.35 (39%) in optB88-vdW and 0.16 (18%) in RPBE. On average rev-vdW-DF2 put the 7 from the gas 0.56 eV (77%) too low, the 5 splittings on the surface 0.29 eV (31%) too low and the 3 recombinations 0.28 eV (22%) too high. In rev-vdW-DF2, 29 differences between them of over 0.2 eV (0.87 on average) were 58% off, and 86% had the right sign. So rev-vdW-DF2 missed our pass mark (0.2 eV and 25%, with differences under 50% off and 85% right in sign). RPBE met it. Trends between faces are barely tested. No measured case had a halogen, a precursor or a large ligand, or was on Mo or a silicide.", "Against 9 binding energies of H, O and small molecules on Ru, Rh and Ir, derived from measurements, the mean absolute error was 0.33 eV (29% of the mean size) in rev-vdW-DF2, 0.49 (43%) in r²SCAN+rVV10, 0.33 (29%) in optB88-vdW and 0.29 (25%) in RPBE. In rev-vdW-DF2, all of them were too strong. RPBE's error is mostly that of NH₃ and two alkanes, which it binds too weakly or not at all. In rev-vdW-DF2, 7 differences between them of over 0.2 eV (0.61 on average) were 25% off, and 100% had the right sign. So rev-vdW-DF2 missed our pass mark (0.2 eV and 25%, with differences under 50% off and 85% right in sign). Trends between faces are barely tested. No measured case had a halogen, a precursor or a large ligand, or was on Mo or a compound."], "this_network": {"fragments": 36, "steps": {"with a saddle": 33, "with no saddle on their lowest proposed path": 3, "with an estimated top": 5, "dropped, since a fragment of theirs falls apart by itself": 2}, "layers": 4}, "how_steps_are_given": "Each functional's list is the reaction energy and the barrier (electronic, in eV), and log10 of the rate constant per second at 200, 300 and 400 °C. All are for the bare face, and count from reactants that lie apart, so crowding changes them. A rate is the constant times each reactant's coverage, and a landing's is for one site at its dose's pressure. The bonds and the prefactor are rev-vdW-DF2's, and the prefactor goes with the electronic barrier at 300 °C. The lists of fastest steps rank only scissions, chosen transfers and desorption, and not additions or most other reverse steps, which may be faster.", "cycle": {"simulation": "rev-vdW-DF2's at 400 °C", "outcome": "no growth of Mo, with solid MoO2 favoured", "route": "A closed route for one unit of film, which doesn't run at any useful rate. It's pieced together from the commonest steps in any of that simulation's cycles, with a preference for taking up a co-reactant and for ordinary by-products.", "net": {"reaction": "Mo(PF3)6(g) + 2/3 O3(g) → Mo(s) + 2 POF3(g) + 4 PF3(g)", "electronic energy, and free energy at 200, 300 and 400 °C with each gas at 1 bar, in eV": {"rev-vdW-DF2": [-3.36, -7.02, -7.72, -8.4], "r²SCAN+rVV10": [-3.09, -6.75, -7.45, -8.13], "optB88-vdW": [-3.28, -6.94, -7.64, -8.32], "RPBE": [-4.29, -7.94, -8.64, -9.33]}, "agreement": "The functionals agree on the sign at 300 °C, where they differ by up to 1.19 eV, or 15% of its mean size.", "by_other_methods": {"about": "Enthalpy at 298 K, partly from measurement. The gases and the solid's free atoms are in each method, in Gaussians, with rev-vdW-DF2's vibrations. The atoms condense by their elements' measured enthalpies of sublimation (CRC Handbook, 2000), and a compound forms from its elements in rev-vdW-DF2. It has no spin–orbit coupling, whose lowering of a heavy atom would put deposition further downhill. No rate or simulation uses it. Against the tabulated enthalpies of 12 reductions of gaseous halides and oxides by H₂, the mean absolute error was 0.46 eV (20% of the mean size) in ωB97M-V, 0.55 (23%) in ωB97M(2) and 0.35 (15%) in CCSD(T). So ωB97M-V missed our pass mark (0.5 eV and 15%). On the 26 reactions by which the slabs' methods were checked, the mean absolute error was 0.72 eV (21% of the mean size) in ωB97M-V, 0.85 (25%) in ωB97M(2) and 0.32 (9.4%) in CCSD(T). On the 3 that burn ligands, the mean absolute error was 1.68 eV (2.7% of the mean size) in ωB97M-V, 1.68 (2.7%) in ωB97M(2) and 0.32 (2.1%) in CCSD(T) (on the 1 that gave a value). No scored case had Rh or Ir.", "enthalpy_at_25_°C_eV": {"ωB97M-V": -4.81, "ωB97M(2)": -4.14}}}, "doses": [{"dose": "Mo(PF3)6", "sum": "Mo(PF3)6(g) + 2 O* → Mo(s) + 2 POF3(g) + 4 PF3(g)", "steps": [{"step": "Mo(PF3)6(g) → Mo(PF3)6*", "rev-vdW-DF2": [-0.44, 0.0, 2.8, 2.2, 1.9], "r²SCAN+rVV10": [-0.66, 0.0, 3.5, 3.5, 3.4], "optB88-vdW": [-0.65, 0.0, 3.5, 3.5, 3.4], "RPBE": [0.37, 0.37, -5.9, -5.0, -4.3]}, {"step": "Mo(PF3)6* → Mo(PF2)2(PF3)3* + PF3* + 2 F*", "note": "Its top isn't a converged saddle, but is held where a learned potential's was. In DFT further bonds parted beyond its top. No minimum was found for Mo(PF3)5*, whose pieces stand for it.", "rev-vdW-DF2": [-5.94, 1.02, 1.8, 3.6, 4.9], "r²SCAN+rVV10": [-6.55, 0.93, 2.8, 4.5, 5.6], "optB88-vdW": [-5.74, 0.95, 2.6, 4.3, 5.5], "RPBE": [-3.62, 2.18, -10.5, -6.5, -3.7], "log10_prefactor": 12.6}, {"step": "Mo(PF2)2(PF3)3* → Mo(PF2)(PF3)3* + PF2*", "rev-vdW-DF2": [-0.1, 0.36, 9.4, 10.0, 10.5], "r²SCAN+rVV10": [-0.05, 0.4, 9.0, 9.7, 10.2], "optB88-vdW": [-0.09, 0.37, 9.3, 9.9, 10.4], "RPBE": [-0.48, 0.39, 9.0, 9.8, 10.3], "bonds_at_the_saddle": "Mo–P 2.88 Å", "log10_prefactor": 13.2}, {"step": "Mo(PF2)(PF3)3* → Mo(PF2)(PF3)2* + PF3*", "note": "Its lowest proposed path had no saddle. Any further barrier is the height of a pose on that path over the lowest one.", "rev-vdW-DF2": [-0.24, 11.3, 11.7, 12.0], "r²SCAN+rVV10": [-0.22, 0.28, 10.7, 11.3, 11.6], "optB88-vdW": [-0.21, 0.24, 11.2, 11.7, 12.0], "RPBE": [-0.33, 0.22, 11.5, 11.9, 12.1], "log10_prefactor": 13.8}, {"step": "Mo(PF2)(PF3)2* → Mo(PF2)(PF3)* + PF3*", "note": "In DFT further bonds parted beyond its top.", "rev-vdW-DF2": [-0.74, 8.5, 9.2, 9.7], "r²SCAN+rVV10": [-0.88, 0.39, 8.4, 9.1, 9.6], "optB88-vdW": [-0.68, 8.5, 9.2, 9.7], "RPBE": [-0.68, 0.54, 6.8, 7.8, 8.5], "bonds_at_the_saddle": "Mo–F 2.53 Å", "log10_prefactor": 12.5}, {"step": "Mo(PF2)(PF3)* → Mo(PF3)* + PF2*", "rev-vdW-DF2": [0.04, 10.4, 10.8, 11.2], "r²SCAN+rVV10": [0.06, 0.34, 9.5, 10.2, 10.6], "optB88-vdW": [0.03, 0.25, 10.5, 10.9, 11.2], "RPBE": [-0.08, 10.6, 11.1, 11.4], "bonds_at_the_saddle": "Mo–P 2.75 Å", "log10_prefactor": 13.1}, {"step": "Mo(PF3)* → Mo* + PF3*", "note": "Its lowest proposed path had no saddle. Any further barrier is the height of a pose on that path over the lowest one.", "rev-vdW-DF2": [9.9, 10.3, 10.6], "r²SCAN+rVV10": [0.32, 0.33, 9.0, 9.6, 10.0], "optB88-vdW": [0.24, 0.24, 10.2, 10.6, 10.9], "RPBE": [0.25, 0.25, 10.6, 11.1, 11.3], "log10_prefactor": 12.6}, {"step": "PF3* → PF3(g)", "times": "4", "rev-vdW-DF2": [1.54, 1.54, 0.8, 3.5, 5.3], "r²SCAN+rVV10": [1.88, 1.88, -2.8, 0.5, 2.8], "optB88-vdW": [1.53, 1.53, 0.9, 3.6, 5.4], "RPBE": [0.92, 0.92, 7.5, 9.0, 10.0], "log10_prefactor": 17.1}, {"step": "PF2* + O* → PF2O*", "times": "2", "rev-vdW-DF2": [0.83, 1.36, -1.7, 0.8, 2.6], "r²SCAN+rVV10": [0.84, 1.45, -2.7, 0.0, 1.9], "optB88-vdW": [0.81, 1.36, -1.7, 0.8, 2.6], "RPBE": [0.83, 1.45, -2.7, 0.0, 1.9], "bonds_at_the_saddle": "O–P 2.13 Å", "log10_prefactor": 12.7}, {"step": "PF2O* + F* → POF3*", "times": "2", "rev-vdW-DF2": [1.47, 1.47, -3.0, -0.3, 1.6], "r²SCAN+rVV10": [1.54, 1.55, -3.9, -1.0, 1.0], "optB88-vdW": [1.51, 1.51, -3.2, -0.5, 1.5], "RPBE": [1.52, 1.52, -3.5, -0.7, 1.3], "bonds_at_the_saddle": "P–F 1.96 Å", "log10_prefactor": 12.6}, {"step": "POF3* → POF3(g)", "times": "2", "rev-vdW-DF2": [1.75, 1.75, -1.9, 1.3, 3.4], "r²SCAN+rVV10": [1.9, 1.9, -3.4, 0.0, 2.4], "optB88-vdW": [1.79, 1.79, -2.2, 1.0, 3.2], "RPBE": [0.71, 0.71, 9.2, 10.4, 11.2], "log10_prefactor": 16.7}, {"step": "Mo* → Mo(s)", "reaction_energy_eV": {"rev-vdW-DF2": -1.12, "r²SCAN+rVV10": -1.18, "optB88-vdW": -1.03, "RPBE": -0.99}}]}, {"dose": "O3", "sum": "2/3 O3(g) → 2 O*", "steps": [{"step": "O3(g) → 3 O*", "times": "2/3", "note": "No minimum was found for O3*, whose pieces stand for it.", "rev-vdW-DF2": [-14.06, 0.0, 5.1, 5.0, 5.0], "r²SCAN+rVV10": [-15.0, 0.0, 5.1, 5.0, 5.0], "optB88-vdW": [-14.25, 0.0, 5.1, 5.0, 5.0], "RPBE": [-12.78, 0.0, 5.1, 5.0, 5.0]}]}]}, "competing_reactions": {"fastest_steps_of_each_reactant_and_ligand": {"Mo(PF3)6*": [{"step": "Mo(PF3)6* → Mo(PF3)6(g)", "rev-vdW-DF2": [0.44, 0.44, 13.0, 13.1, 13.1], "r²SCAN+rVV10": [0.66, 0.66, 11.4, 12.4, 13.1], "optB88-vdW": [0.65, 0.65, 11.5, 12.5, 13.1], "RPBE": [-0.37, 0.0, 13.0, 13.1, 13.1], "log10_prefactor": 17.0}, {"step": "Mo(PF3)6* → Mo(PF2)2(PF3)3* + PF3* + 2 F*", "values": "as above"}], "PF3*": [{"step": "PF3* → PF2* + F*", "rev-vdW-DF2": [-1.04, 0.27, 10.2, 10.7, 11.0], "r²SCAN+rVV10": [-1.12, 0.31, 9.7, 10.3, 10.7], "optB88-vdW": [-1.04, 0.27, 10.1, 10.6, 11.0], "RPBE": [-0.94, 0.32, 9.6, 10.2, 10.6], "bonds_at_the_saddle": "F–P 2.09 Å", "log10_prefactor": 13.0}, {"step": "PF3* → PF3(g)", "values": "as above"}]}, "the_precursor_alone": {"about": "One dose and purge of the precursor on the clean face at 400 °C, in rev-vdW-DF2's simulation.", "gases_given_off_less_taken_up_per_nm2": {}, "left_on_each_nm2": {}}, "by_thermodynamics": {"about": "Each reactant's most favourable overall reaction by itself or with the film, whatever its rate, among the calculated solids and this network's gases, by rev-vdW-DF2's free energy at 300 °C.", "Mo(PF3)6": {"reaction": "103/5 Mo(s) + Mo(PF3)6(g) → 6 Mo3P(s) + 18/5 MoF5(s)", "electronic energy, and free energy at 200, 300 and 400 °C with each gas at 1 bar, in eV": {"rev-vdW-DF2": [-4.16, -3.54, -3.38, -3.25], "r²SCAN+rVV10": [-4.66, -4.03, -3.88, -3.74], "optB88-vdW": [-4.53, -3.91, -3.76, -3.62], "RPBE": [-2.52, -1.89, -1.74, -1.6]}, "agreement": "The functionals agree on the sign at 300 °C, where they differ by up to 2.14 eV, or 67% of its mean size."}, "O3": {"reaction": "3/2 Mo(s) + O3(g) → 3/2 MoO2(s)", "electronic energy, and free energy at 200, 300 and 400 °C with each gas at 1 bar, in eV": {"rev-vdW-DF2": [-10.72, -9.65, -9.43, -9.23], "r²SCAN+rVV10": [-11.53, -10.45, -10.24, -10.03], "optB88-vdW": [-11.21, -10.13, -9.92, -9.71], "RPBE": [-9.26, -8.18, -7.97, -7.76]}, "agreement": "The functionals agree on the sign at 300 °C, where they differ by up to 2.27 eV, or 24% of its mean size."}}, "decomposition_in_the_gas": {"method": "Single points in Gaussian bases in our DFT code, on PBE0-D3(BJ) structures, for the single steps that a search with the learned potential OrbMol-v2 found likeliest. Saddles have transition-state theory's rates, and bonds that break without one a ceiling, from rejoining at every collision. The rates are for 10 Pa of the vapour in 100 Pa of N2, and are forward ones alone, so less is lost where the products rejoin. Surfaces, chains and routes of several steps aren't counted, and can be far faster. Against 5 measured rates of silanes' and aluminium alkyls' eliminations at high pressure, the rates were off by a mean factor of 18.1 in ωB97M-V, 19.8 in PBE0-D3(BJ) and 86.0 in r²SCAN-D4. As free-energy barriers, in ωB97M-V, 8 differences between them of over 0.2 eV (0.68 on average) were 29% off, and 100% had the right sign. So ωB97M-V missed our pass mark (tenfold, with differences under 50% off and 85% right in sign). No transition metal's rate was checked, nor the slowing at low pressure. These rates aren't in the simulation.", "Mo(PF3)6": {"fastest_at_400_°C": "Mo(PF3)6 → Mo(PF3)5 + PF3", "log10 of a ceiling on the calculated channels' forward rate per second at 200, 300 and 400 °C": {"ωB97M-V": [0.9, 4.5, 6.5], "PBE0-D3(BJ)": [0.1, 3.7, 6.2], "r²SCAN-D4": [0.7, 4.3, 6.5], "ωB97M(2)": [-0.1, 3.6, 6.1]}}, "O3": {"fastest_at_400_°C": "O3 → O2 + O", "log10 of a ceiling on the calculated channels' forward rate per second at 200, 300 and 400 °C": {"ωB97M-V": [0.5, 1.8, 2.7], "PBE0-D3(BJ)": [0.5, 1.8, 2.7], "r²SCAN-D4": [-1.4, 0.2, 1.4], "ωB97M(2)": [0.3, 1.6, 2.5], "CCSD(T)": [-1.6, 0.1, 1.3]}}}}, "simulated_growth": {"about": "Simulated every 25 °C. Growth is the metal's atoms a nm² in the last cycle, and counts from 0.15. It's unlimited, as in chemical vapour deposition, if it's over 30 or if a dose of the precursor by itself still deposits over a quarter as much after 200 to 1,900 s of it, on the shared steps, which lack any traps or routes that this cycle's add. That deposit may then still be changing, by tenfold or more. What one reactant deposits otherwise is named at about that share, and etching is a net loss of the metal. Such rates assume an endless supply of gas. Self-limited growth needn't be saturated, since the cycle may clear the residues that stop a reactant by itself. A window is where growth is self-limited, the metal's share of the deposit is within 9 at.% of the film's, the precursor doesn't go on depositing with its residues, and no foreign solid is named. One is named only if it's favoured at the end of every dose (in unlimited growth, of the precursor's), among the elements and the incomplete set of compounds, nearly all binary, that were calculated. The face also has to hold over one atom a nm² of each of its foreign elements, even if only in whole ligands, so a solid may be favoured within a window too. Of several, the one that gains most for each of its atoms is named, though another may be more stable. All four functionals put every checked deposition from a halide, a carbonyl or RuO4 too far uphill, by about half of its enthalpy's mean size, so a lack of growth, or etching, may be false even where they agree.", "doubt": "Near or below the simulated amounts of O*, DFT's layers rebuild the face or react, so their saturation is unsure, and a real face may go on reacting.", "rev-vdW-DF2": {"outcomes": {"50 to 650 °C": "no growth of Mo, with solid MoO2 favoured"}, "°C": [100, 150, 200, 250, 300, 350, 400], "Mo in a cycle": [0, 0, 0, 0, 0, 0, 0], "Mo from the precursor alone": [0, 0, 0, 0, 0, 0, 0], "at_400_°C_where_the_cycles_give_no_growth": {"left_on_each_nm2": {"O*": 15}, "most_limiting_step": "Mo(PF3)6* → Mo(PF2)2(PF3)3* + PF3* + 2 F*, in the dose and purge of Mo(PF3)6. Its barrier on the bare face is 1.02 eV. Made ten times faster both ways, it raises the growth a few cycles later from 1.2e-05 to 0.00012, the most of 26 tried that pile up no residue. Over the last 20 of 200 more cycles the mean growth is 8.6e-05 with that haste, and 1.2e-05 without."}}, "r²SCAN+rVV10": {"outcomes": {"50 to 650 °C": "no growth of Mo, with solid MoO2 favoured"}, "°C": [100, 150, 200, 250, 300, 350, 400], "Mo in a cycle": [0, 0, 0, 0, 0, 0, 0], "Mo from the precursor alone": [0, 0, 0, 0, 0, 0, 0], "at_400_°C_where_the_cycles_give_no_growth": {"left_on_each_nm2": {"O*": 15, "F*": 1.8, "PO*": 0.61}, "most_limiting_step": "The face is still slowly filling with F and P, of which the doses remove less than they bring."}}, "optB88-vdW": {"outcomes": {"50 to 650 °C": "no growth of Mo, with solid MoO2 favoured"}, "°C": [100, 150, 200, 250, 300, 350, 400], "Mo in a cycle": [0, 0, 0, 0, 0, 0, 0], "Mo from the precursor alone": [0, 0, 0, 0, 0, 0, 0], "at_400_°C_where_the_cycles_give_no_growth": {"left_on_each_nm2": {"O*": 16, "F*": 1.4, "PO*": 0.47}, "most_limiting_step": "The face is still slowly filling with F, of which the doses remove less than they bring."}}, "RPBE": {"outcomes": {"50 to 650 °C": "no growth of Mo, with solid Mo4O11 favoured"}, "°C": [100, 150, 200, 250, 300, 350, 400], "Mo in a cycle": [0, 0, 0, 0, 0, 0, 0], "Mo from the precursor alone": [0, 0, 0, 0, 0, 0, 0], "at_400_°C_where_the_cycles_give_no_growth": {"left_on_each_nm2": {"O*": 14}}}, "rev-vdW-DF2, if every adsorbate crowds every other": {"50 to 650 °C": "no growth of Mo, with solid MoO2 favoured"}, "rev-vdW-DF2, if a metal atom can join or leave the film with one halogen, as at a kink": {"50 to 650 °C": "no growth of Mo, with solid MoO2 favoured"}}, "one_simulated_cycle": {"about": "Cycle 100 of rev-vdW-DF2's simulation at 400 °C, on each nm². Only the largest amounts are given.", "doses": [{"dose": "Mo(PF3)6", "gases_given_off_less_taken_up": {"O2(g)": 0.025}, "left_after_its_purge": {"O*": 15}}, {"dose": "O3", "gases_given_off_less_taken_up": {"O2(g)": 22000000, "O3(g)": -15000000}, "left_after_its_purge": {"O*": 15}}]}, "simulated_window_up_to_400_°C": {"rev-vdW-DF2": "none", "r²SCAN+rVV10": "none", "optB88-vdW": "none", "RPBE": "none", "agreement": "No functional has one.", "rev-vdW-DF2, if every adsorbate crowds every other": "none", "rev-vdW-DF2, if a metal atom can join or leave the film with one halogen, as at a kink": "none"}}